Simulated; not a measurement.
{"step": "H in the O vacancy + H on a nearby anion → the vacancy + H₂, in a cell of charge +2", "site": "a vacancy of O", "place": "2.6 Å into the amorphous Al₂O₃ from interface 1, amorphous Al₂O₃ under amorphous SiO₂", "stack": "amorphous Al₂O₃ on amorphous SiO₂", "series": ["the reactions of one O vacancy (at O194, a vacancy of O) in a stack of amorphous Al₂O₃ on amorphous SiO₂, by the reagent", "the step H in the O vacancy + H on a nearby anion → the vacancy + H₂, in a cell of charge +2, at the O vacancy of amorphous Al₂O₃ in a stack of amorphous Al₂O₃ on amorphous SiO₂, by its depth at interface 1, amorphous Al₂O₃ under amorphous SiO₂"], "model": "The clean cell has 235 atoms and is 11.0 × 11.0 Å in the plane. It repeats 11 Å of amorphous Al₂O₃ and 13 Å of amorphous SiO₂, with no vacuum. The periodic stack has 11 Å of amorphous Al₂O₃ and 13 Å of amorphous SiO₂, with two abrupt interfaces and no hydrogen. Both glasses were melted and quenched together, with walls to keep their cations from mixing, on the learned potential NEP89, and then annealed on the learned potential PET-MAD, while a restraint kept the layers from polarising along the normal. This one was chosen from 8 that r²SCAN relaxed, by their energies, gaps, built-in fields and odd coordinations. r²SCAN aged it by keeping whichever of 140 local disturbances lowered it, and relaxed its atoms and its period at a fixed area. It is one model of many possible local structures.", "method": "Plane-wave PAW DFT in our DFT code, with waves that fade out about a cutoff of 510 eV and end at 561, the one k-point (¼, ¼, ¼) and 0.01 eV of Gaussian smearing. A model of springs sketched routes for this step, with its possible partners and the sides from which they meet. A learned potential followed those, and proposed 3 routes. The meta-GGA r²SCAN took a single point at each one's top, and relaxed the ends of the lowest 2, with all atoms free in a fixed lattice. It ran a climbing-image nudged elastic band of five inner images on 1 of them. The screened hybrid HSE06 then relaxed that route's ends and band again. The values in the double range-separated hybrid HISS are single points on HSE06's structures. A charge's periodic images are removed by this study's own solution of Komsa and Pasquarello's model for layered dielectrics. A band edge is the bulk's in the same functional, lined up by the potential in its layer. Every functional's start, top and end were solved with a search for lower electronic states. This is one step at one site of one model, and another mechanism can be lower. The energies have no vibrations, tunnelling or temperature.", "known_errors": "Against 10 measured activation energies of H₂'s reaction with dangling bonds and of the H's loss, with zero-point terms, HSE06 was 0.35 eV off on average (16% of their size). That missed our marks, but beat predicting no change between like cases. The others' mean misses were: HISS 0.36 eV (17%), r²SCAN 0.39 eV (18%). At the Si and Ge of a channel, its barriers counted from H₂ in the gas were on average 0.33 eV too low (21%), and its energies to free an H atom 0.48 eV too high (18%). Some of the measured barriers count from H₂ dissolved in the oxide, which could move that first error by 0.1 eV (6%) either way. Those are all in Si, SiGe, SiC or SiO₂, and no other material's, passivant's or step's energy was checked. In 162 cases drawn at random, a wider search from another seed found a top over 0.1 eV lower in r²SCAN for 11, by up to 1.05 eV (65% of its barrier). In 124 cases, VASP's r²SCAN barrier on the same structures differed by 0.01 eV on average (0.9%).", "notes": ["In HSE06 and r²SCAN the end's H₂ is stretched, so it is bound to the site and not free."], "conventions": "The reaction energy is the end's less the start's. Each is this route's own local minimum, with the reactants or the products side by side, and their lowest form can lie well under it. Atoms keep their numbers in the clean stack, but for added ones and the site's own H, which follow those, and z runs across the layers. Each near atom is given in one periodic image, so a bond may cross the cell's edge. An IAO charge is an atom's charge in our DFT code's intrinsic atomic orbitals. This thin cell's gap is wider than the bulk's, so it can hold a carrier on atoms that it would leave in a thick layer.", "bonds_in_HSE06": {"broken": ["Al13–H236", "O177–H237"], "formed": ["Al13–H237", "Al18–O177", "H236–H237"]}, "barrier_eV": {"HSE06": 0.39, "HISS": 0.44, "r²SCAN": 0.3}, "reverse_barrier_eV": {"HSE06": 0.08, "HISS": 0.13, "r²SCAN": 0.08}, "reaction_energy_eV": {"HSE06": 0.31, "HISS": 0.31, "r²SCAN": 0.23}, "agreement_of_the_functionals": {"spread_of_the_barrier": "0.14 eV, or 36% of HSE06's barrier", "all_give_the_reaction_energy_one_sign": true}, "paths": {"HSE06": {"distance_along_it_angstrom": [0.0, 0.39, 0.84, 1.47, 1.59, 2.31, 3.01], "uncorrected_energy_eV": [0.0, 0.05, 0.37, 0.3, 0.3, 0.36, 0.29], "lengths_angstrom": {"Al2–H236": [3.25, 3.2, 3.16, 3.28, 3.34, 3.63, 3.68], "Al13–H236": [1.57, 1.58, 1.71, 1.83, 1.84, 1.9, 1.88], "Al13–H237": [2.47, 2.35, 2.06, 1.87, 1.85, 1.81, 1.81], "Al18–O177": [2.48, 2.37, 2.19, 2.03, 2.02, 1.99, 1.99], "Al30–H236": [3.14, 3.11, 3.13, 3.41, 3.45, 3.19, 2.78], "O177–H237": [1.0, 1.03, 1.49, 2.06, 2.13, 2.54, 2.91], "H236–H237": [1.39, 1.25, 0.86, 0.78, 0.78, 0.77, 0.78]}}, "r²SCAN": {"distance_along_it_angstrom": [0.0, 0.38, 0.78, 1.36, 1.77, 2.44, 2.88], "uncorrected_energy_eV": [0.0, 0.08, 0.28, 0.23, 0.24, 0.25, 0.21], "lengths_angstrom": {"Al2–H236": [3.21, 3.18, 3.14, 3.26, 3.51, 3.65, 3.73], "Al13–H236": [1.58, 1.6, 1.72, 1.83, 1.91, 1.87, 1.9], "Al13–H237": [2.45, 2.3, 2.07, 1.88, 1.8, 1.8, 1.79], "Al18–O177": [2.47, 2.34, 2.18, 2.04, 2.01, 1.99, 1.99], "Al30–H236": [3.12, 3.09, 3.13, 3.39, 3.42, 2.99, 2.79], "O177–H237": [1.02, 1.08, 1.52, 2.04, 2.26, 2.73, 2.87], "H236–H237": [1.35, 1.17, 0.85, 0.78, 0.78, 0.77, 0.78]}}}, "hydrogen's_vibrations_in_r²SCAN": {"moving_atoms_with_all_others_held": ["H236", "H237"], "harmonic_modes_per_cm": {"start": [581, 854, 1020, 1261, 1919, 2709], "top": [119, 492, 966, 1132, 1567, 2773], "end": [294, 403, 569, 1069, 1256, 3739]}, "note": "The top's unstable mode needs atoms that are held here, so it isn't among these, and the top's zero-point term keeps a mode too many.", "zero_point_energy_to_add_eV": {"barrier": {"H": -0.08, "D": -0.057}, "reverse_barrier": {"H": -0.018, "D": -0.012}, "reaction_energy": {"H": -0.063, "D": -0.044}}}, "rates": {"about": "Estimates as (kT/h) exp(−barrier/kT), with any zero-point term above, and with no entropy or tunnelling. They are for atoms that already lie as at that end, so the supply of a reactant isn't in them. A barrier under 0.15 eV has none, nor has a path with no top between its ends, or an end that is held or that lies over a dip. The isotope ratio is from the harmonic partition functions of the modes above. An error of 0.1 eV is a factor of 18 at 125 °C, and of 6 at 400 °C.", "forward at 125 °C": {"log10_per_second": {"HSE06": 9.0, "HISS": 8.4, "r²SCAN": 10.1}, "spread_in_decades": 1.7, "rate_over_that_with_D_for_every_moving_H": 1.5}, "forward at 400 °C": {"log10_per_second": {"HSE06": 10.8, "HISS": 10.5, "r²SCAN": 11.5}, "spread_in_decades": 1.0, "rate_over_that_with_D_for_every_moving_H": 1.2}}, "electrons_in_HSE06": {"gap of amorphous Al₂O₃, eV": 5.44, "start": {"iao_charges": {"H236": -0.24, "H237": 0.38, "Al13": 1.17, "Al2": 1.36, "Al30": 1.38, "O177": -0.76}}, "top": {"iao_charges": {"H236": -0.08, "H237": 0.22, "Al13": 1.33, "Al2": 1.36, "Al30": 1.36, "O177": -0.86}, "localised orbitals over the valence edge of amorphous Al₂O₃": [{"eV": 5.41, "spin": "both", "filling": 0.0, "largest_shares": {"Al13": 0.15, "H236": 0.13, "H237": 0.1, "O218": 0.06}}]}, "end": {"iao_charges": {"H236": 0.13, "H237": 0.06, "Al13": 1.35, "Al2": 1.37, "Al30": 1.36, "O177": -0.91}, "localised orbitals over the valence edge of amorphous Al₂O₃": [{"eV": 6.33, "spin": "both", "filling": 0.0, "largest_shares": {"H237": 0.13, "H236": 0.12, "Al13": 0.07, "O178": 0.03}}]}}, "ends_in_HSE06": {"start": [{"atom": "H236", "bonds_angstrom": {"Al13": 1.571}}, {"atom": "H237", "bonds_angstrom": {"O177": 1.002}}, {"atom": "Al13", "bonds_angstrom": {"H236": 1.571, "O224": 1.749, "O218": 1.756, "O96": 1.776}, "bond_angles_degrees": [90.0, 103.4, 108.4, 112.9, 113.8, 128.3]}, {"atom": "Al2", "bonds_angstrom": {"O54": 1.736, "O112": 1.77, "O62": 1.793, "O110": 1.831}, "bond_angles_degrees": [96.6, 98.7, 102.5, 112.3, 113.0, 133.3]}, {"atom": "Al30", "bonds_angstrom": {"O60": 1.759, "O175": 1.763, "O96": 1.774, "O177": 1.827}, "bond_angles_degrees": [91.5, 100.4, 104.5, 115.0, 122.1, 123.1]}, {"atom": "O177", "bonds_angstrom": {"H237": 1.002, "Al19": 1.818, "Al30": 1.827}, "bond_angles_degrees": [103.3, 117.1, 139.0]}], "end": [{"atom": "H236", "bonds_angstrom": {"H237": 0.782}}, {"atom": "H237", "bonds_angstrom": {"H236": 0.782, "Al13": 1.806}, "bond_angles_degrees": [83.0]}, {"atom": "Al13", "bonds_angstrom": {"O224": 1.705, "O218": 1.711, "O96": 1.721, "H237": 1.806}, "bond_angles_degrees": [95.3, 103.0, 107.2, 111.9, 117.0, 121.4]}, {"atom": "Al2", "bonds_angstrom": {"O54": 1.733, "O112": 1.76, "O62": 1.796, "O110": 1.842}, "bond_angles_degrees": [97.5, 100.0, 104.2, 112.5, 112.7, 129.9]}, {"atom": "Al30", "bonds_angstrom": {"O177": 1.737, "O175": 1.779, "O60": 1.781, "O96": 1.823}, "bond_angles_degrees": [95.5, 96.7, 109.3, 113.0, 121.3, 121.5]}, {"atom": "O177", "bonds_angstrom": {"Al30": 1.737, "Al19": 1.746, "Al18": 1.994}, "bond_angles_degrees": [91.9, 112.7, 142.3]}]}, "near_atoms_in_HSE06_angstrom": {"start": {"H237": [0.39, -0.17, -0.25], "H236": [-0.85, 0.04, 0.35], "O177": [1.34, -0.1, -0.55], "Al13": [-0.9, 1.36, 1.2], "O72": [-0.43, 0.66, -2.24], "Al30": [1.66, 1.7, -0.53], "O96": [0.36, 2.37, 0.47], "O62": [-1.18, -2.42, 0.86], "O71": [-2.4, -1.12, -1.14], "Al19": [2.27, -1.65, -0.72], "Al18": [0.64, -0.6, -2.87], "O106": [-0.24, -2.06, -2.11], "Al34": [-1.42, -2.55, -0.95], "O224": [-0.68, 1.07, 2.91], "Al2": [0.37, -2.63, 1.74], "O112": [1.54, -2.78, 0.42], "Al45": [-2.23, 0.22, -2.41], "O54": [1.29, -1.59, 2.78], "O60": [3.19, 1.47, 0.3], "O218": [-2.29, 2.37, 1.55], "O178": [-2.89, -0.35, 2.29], "O175": [1.52, 2.72, -1.96], "O92": [2.11, -1.89, -2.44], "Al52": [-2.7, -1.98, 1.72], "O230": [1.82, 0.54, -3.65], "O179": [3.93, -1.36, -0.36], "Al38": [0.41, 4.04, 1.1], "Al4": [-2.61, 1.33, 3.13], "O166": [-0.83, -1.72, 4.1], "Si156": [0.74, -1.34, 4.3], "O110": [-0.03, -4.24, 2.5], "O208": [2.46, -4.73, 2.04]}, "top, those over 0.1 Å from the start": {"H237": [0.0, 0.0, 0.0], "H236": [-0.78, -0.05, 0.35], "O177": [1.32, -0.09, -0.7], "Al18": [0.67, -0.54, -2.75]}, "end, those over 0.1 Å from the start": {"H237": [-1.17, -0.01, 0.39], "H236": [-0.75, 0.34, -0.17], "O177": [1.45, -0.08, -0.87], "Al13": [-0.86, 1.53, 1.28], "O72": [-0.5, 0.73, -2.19], "Al30": [1.67, 1.62, -0.63], "O62": [-1.16, -2.31, 0.87], "Al18": [0.71, -0.51, -2.68], "O106": [-0.18, -2.03, -2.03], "O92": [2.19, -1.95, -2.5]}}, "run_times": ["r²SCAN relaxation in our DFT code (235 atoms): 40 s on 16 vCPUs (AMD EPYC).", "r²SCAN single point with a search for lower states in our DFT code, 4 runs (235 to 236 atoms): 67 to 323 s each on 16 vCPUs (AMD EPYC, Intel Xeon, Intel Xeon 6975P-C).", "sketches of the reaction's routes from a model of springs: 5 s on 2 vCPUs (AMD EPYC).", "searches for saddles and their ends with a learned potential, and not DFT (236 atoms): 84 s on one shared H100.", "r²SCAN single point in our DFT code, 3 runs (236 atoms): 28 to 46 s each on 16 vCPUs (AMD EPYC, Intel Xeon).", "r²SCAN relaxation of a reaction's end in our DFT code, 4 runs (236 atoms): 74 to 138 s each on 16 vCPUs (AMD EPYC, Intel Xeon, Intel Xeon 6975P-C).", "r²SCAN elastic band in our DFT code (236 atoms): 1,598 s on 16 vCPUs (Intel Xeon).", "HSE06 relaxation in our DFT code (235 atoms): 16 s on one H200.", "HSE06 single point with a search for lower states in our DFT code (235 atoms): 25 s on one H200.", "HSE06 relaxation of a reaction's end in our DFT code, 2 runs (236 atoms): 265 to 329 s each on 16 vCPUs (AMD EPYC, Intel Xeon 6975P-C).", "HSE06 elastic band in our DFT code (236 atoms): 3,194 s on 16 vCPUs (Intel Xeon 6975P-C).", "HSE06 single point with a search for lower states in our DFT code, 3 runs (236 atoms): 748 to 947 s each on 16 vCPUs (AMD EPYC).", "HISS single point with a search for lower states in our DFT code, 3 runs (236 atoms): 1,801 to 2,353 s each on 16 vCPUs (Intel Xeon, Intel Xeon Platinum 8488C).", "HISS single point with a search for lower states in our DFT code (235 atoms): 36 s on one H200.", "r²SCAN displacements of hydrogen in our DFT code, 3 runs (236 atoms): 172 to 284 s each on 16 vCPUs (AMD EPYC, Intel Xeon 6975P-C)."]}